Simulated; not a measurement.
{"formula": "La2MgPdO6", "space_group": "R-3", "property": "band gap", "method": {"name": "HSE06, without phonons or spin–orbit coupling, but for the values that name the coupling", "program": "dft", "known_error": "We have no test on such crystals, and in our tests on nine compounds of Pd, Pt or Ir without moments, none an oxide, fluoride or chloride, HSE06 missed the measured gap by 0.3 eV on average, either way."}, "notes": ["If this gap lies between the filled and the empty d levels of Pd, excitations within that shell can absorb light far below it.", "Coordinates of k are in the reciprocal axes of the conventional cell."], "structure": {"cell": {"a": 5.637, "c": 13.355}, "sites": [["La", "6c", 0, 0, 0.251], ["Mg", "3a", 0, 0, 0], ["Pd", "3b", 0, 0, 0.5], ["O", "18f", 0.0054, 0.4289, 0.2499]], "relaxed_in": "r²SCAN", "starting_structure": "a calculated one from the Open Quantum Materials Database"}, "values": {"band_gap_eV": 3.52, "gap_type": "direct", "valence_top_at": "zone-boundary point k = (0, 0.5, 1)", "conduction_bottom_at": "zone-boundary point k = (0, 0.5, 1)", "least_direct_gap_eV": 3.52, "band_gap_with_spin_orbit_eV": 3.52}, "ground_state": {"method": "r²SCAN", "program": "dft", "energy_above_hull_meV_per_atom": 7, "band_gap_eV": 2.17, "magnetic_order": "none"}, "notes_on_the_results": {"notes": ["Spin–orbit coupling doesn't change the gap in r²SCAN on this structure, and so is taken not to change HSE06's.", "The remaining notes are on the crystal's structure and ground state.", "The crystal lies 7 meV per atom above another structure of this formula, one from Alexandria in space group P2_1/c."]}, "run_times": {"this_property": ["HSE06 single point (10 atoms, 4×4×4 k-mesh): 10 s on 16 vCPUs (AMD EPYC).", "r²SCAN+SOC single point with band energies (10 atoms, 4×4×4 k-mesh, with a search for the band edges over many further k-points): 7 s on 16 vCPUs (AMD EPYC).", "Together these used 4.5 vCPU-minutes.", "Of these, the runs added for a study of the band edges with spin–orbit coupling (methods run: r²SCAN+SOC) used 1.9 vCPU-minutes.", "A calculation may also rest on runs that weren't added for it."]}}